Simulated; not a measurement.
{"formula": "ZnTe", "crystal": "ZnTe", "space_group": "F-43m", "property": "how much a point defect lowers the lattice thermal conductivity", "of": {"defect": "Ge on Zn's site", "site": "4a (0, 0, 0)", "charge": 0, "unpaired_electrons": 0, "guest's_distance_from_that_site_in_r²SCAN_Å": 0.0, "masses_amu": {"Ge": 72.6, "Zn": 65.4}, "1e20_per_cm3_as_percent_of_the_atoms": 0.29}, "series": ["Defects on Zn's site in ZnTe, at a charge of 0, as scatterers of heat", "Ge on Zn's site in ZnTe, at each charge, as a scatterer of heat", "Ge on Zn's site in different crystals, at a charge of 0, as a scatterer of heat"], "method": {"programs": "VASP 6.6.1 for the forces, phono3py 4.13 for three-phonon scattering and the Boltzmann equation, FourPhonon 1.3 for four-phonon scattering, and our own scripts for the sum over the three lowest branches, isotope scattering (by Tamura's formula), relaxations, force constants and T-matrix", "steps": ["The defect's spin and starting structure were taken from a separate search of ours in VASP, among several structures. By that search's energies in r²SCAN+rVV10, set against HSE06's band edges, this is its stable charge for Fermi levels from 0.86 to 2.26 eV above the valence-band top, in a gap of 2.32 eV.", "It was relaxed in r²SCAN in supercells of 64 and 216 sites, and from r²SCAN's structure in HSE06 and in PBEsol in 64, each at that method's own lattice constants. Since one k-point can distort a defect in the small supercell, r²SCAN relaxed it there with 4 symmetric ones, and the force that one alone then leaves was taken out of the other two methods' relaxations. Its distances and stretching constants are given for the large supercell in r²SCAN, and for the small one in the other two.", "In each of those, force constants were calculated for the guest and its first neighbours, and for any far-moved or spin-bearing atoms and their neighbours, by moves of ±0.02 Å, with symmetry used for equivalent atoms. In r²SCAN's small supercell that was done for the nearest 17 atoms, out to about the second neighbours, and every method takes the outer ones' part from there. HSE06 and PBEsol take the change from the small supercell to the large one from r²SCAN. Further out, to about 12 Å, the change in the force constants comes from the defect's strain and the pure crystal's third-order constants.", "Each phonon's rate of scattering is the T-matrix's, which holds to all orders for one defect in an endless crystal (after Mingo and others, 2010). It's averaged over the defect's orientations, multiplied by the concentration, and added to the phonon's other rates. A rate that is given for a frequency is a weighted mean over the phonons within about 12% of it, each scaled to it as the fourth power (or within about 20% and as the square, for the pure crystal's). So near a sharp resonance it can be far from the rate at that very frequency. Mass and bonds interfere, so their separate parts don't add up to the whole. A resonance here is a frequency at which one scattering channel's phase shift rises through an odd multiple of π/2, where that channel scatters as strongly as it can. It may be sharp or very broad, and is counted only if the shift goes on by at least 0.1π before it falls back. The shifts are found with the crystal's spectrum smoothed over about 0.2% of its highest frequency, so a resonance that needs a sharper feature of that spectrum, such as a flat band's edge, isn't counted. In 200 tests on coarser grids of frequencies and wavevectors, 96% gave the same result within 3%. In the others the lowest resonance moved by up to 60%, or was found on only one grid.", "The pure crystal was relaxed in each method, at 0 K and with no thermal expansion. HSE06's was relaxed in r²SCAN with the hybrid's change in the forces and stress added, as found in a supercell of 64 atoms.", "Its harmonic force constants come from moving each atom by ±0.02 Å, in r²SCAN in a supercell of 216 atoms. HSE06's and PBEsol's are those, plus the method's own difference from r²SCAN in 64 atoms. Each supercell has one k-point, away from Γ, and a cutoff of 420 eV. The dipoles' long-range part has VASP's Born charges in PBEsol, and the electronic permittivity in r²SCAN from our DFT code. It's multiplied by 1.06 in HSE06 and 0.84 in PBEsol, as fitted to their distant force constants.", "Its third- and fourth-order constants were fitted to the forces in small, randomly shaken supercells, in r²SCAN and in PBEsol. HSE06 has no fit of its own. It takes r²SCAN's, with the third order multiplied by 0.99, the ratio of the two methods' cubic forces in one shaken supercell.", "The conductivity is the lattice's alone, with three-phonon, four-phonon and natural isotope scattering, and is a mean over directions unless one is named. Relaxation times were summed over a mesh of 29,791 wavevectors, except in the three lowest branches, which our own script summed over 6,000 distinct ones that crowd towards Γ. There the three- and four-phonon rates are interpolated, with the three-phonon ones near Γ calculated on meshes two and four times as fine. For longer waves than were calculated, both are taken to fall as the square of the frequency. What the full solution of the Boltzmann equation adds to the relaxation times' result was taken from a mesh of 9,261 wavevectors, and the tunnelling between branches was added."], "known_error": "This method missed our pass mark against measurements at 300 K. For 11 impurities that give few free carriers, r²SCAN's added thermal resistivity is typically off by a factor of 1.6, either way, where the mark was 1.5. The worst three are off by 2.5 to 3, and the conductivity itself typically by 22%. Of 21 pairs of their samples that differ clearly, 15 are in the right order. A twelfth impurity gave no result. The change in the force constants is cut off beyond the nearest atoms, in every method alike. Against r²SCAN's own forces for a frozen sound wave, on ten dopants, that put the bonds' part of the scattering off by about 10% in the middle of the acoustic band, and by a typical factor of 1.5 (2.7 at worst) at the lowest frequencies tested, either way. Against published calculations of 12 defects, r²SCAN's added resistivity is within 40% for nine. For three shallow dopants it's about two to four times smaller than theirs, which we haven't explained."}, "results": {"r²SCAN": {"mean_conductivity_at_300_K_W_per_m_K": {"pure": 18.3, "1e17 per cm³": 18.0, "1e18 per cm³": 16.5, "1e19 per cm³": 12.5, "1e20 per cm³": 7.51, "1e21 per cm³": 3.23}, "defects_per_cm3_that_lower_it_by": {"a tenth": 1.1e+18, "half": 4.7e+19}, "with_1e20_defects_per_cm3": {"fall_at_300_K_percent": 59, "added_thermal_resistivity_at_300_K_m_K_per_kW": 78, "conductivity_at_300_K_with_part_of_the_scattering_W_per_m_K": {"the change of mass alone": 18.2, "the change of the bonds alone": 7.52}, "other_conductivities_W_per_m_K": {"at 200 K": {"pure": 29.7, "with_defects": 10.3}, "at 400 K": {"pure": 12.8, "with_defects": 5.9}, "at 600 K": {"pure": 7.64, "with_defects": 4.09}, "with boundaries that limit free paths to 20 nm, at 300 K": {"pure": 3.06, "with_defects": 2.34}, "with boundaries that limit free paths to 100 nm, at 300 K": {"pure": 6.65, "with_defects": 4.06}, "with boundaries that limit free paths to 1000 nm, at 300 K": {"pure": 13.0, "with_defects": 5.87}}, "below_which_half_of_the_heat_is_carried_by_relaxation_times_at_300_K": {"frequency_THz": {"pure": 1.0}, "free_path_nm": {"pure": 380}}, "mean_scattering_rates_of_phonons_at_300_K_per_ns": {"0.5 THz": {"by_the_defects": 2.0, "by_their_mass_alone": 0.00031, "by_their_bonds_alone": 2.0, "in_the_pure_crystal": 3.7}, "1 THz": {"by_the_defects": 220, "by_their_mass_alone": 0.0092, "by_their_bonds_alone": 220, "in_the_pure_crystal": 6.8}, "1.5 THz": {"by_the_defects": 64, "by_their_mass_alone": 0.16, "by_their_bonds_alone": 64, "in_the_pure_crystal": 49}, "2 THz": {"by_the_defects": 38, "by_their_mass_alone": 0.28, "by_their_bonds_alone": 38, "in_the_pure_crystal": 67}}}, "lowest_resonance": {"frequency_THz": 0.98}, "the_guest's_neighbours": [{"to": "4 Te", "distance_Å": 2.86, "stretching_constant_eV_per_Å2": 3.5}], "Zn's_neighbours_in_the_pure_crystal": [{"to": "4 Te", "distance_Å": 2.65, "stretching_constant_eV_per_Å2": 3.4}], "principal_stiffnesses_against_moving_that_atom_alone_eV_per_Å2": {"Ge": [6.1, 6.1, 6.1], "Zn in the pure crystal": [5.2, 5.2, 5.2]}}, "HSE06": {"mean_conductivity_at_300_K_W_per_m_K": {"pure": 17.5, "1e17 per cm³": 17.3, "1e18 per cm³": 16.0, "1e19 per cm³": 12.2, "1e20 per cm³": 7.39, "1e21 per cm³": 3.17}, "defects_per_cm3_that_lower_it_by": {"a tenth": 1.3e+18, "half": 5.3e+19}, "with_1e20_defects_per_cm3": {"fall_at_300_K_percent": 58, "added_thermal_resistivity_at_300_K_m_K_per_kW": 78, "conductivity_at_300_K_with_part_of_the_scattering_W_per_m_K": {"the change of mass alone": 17.4, "the change of the bonds alone": 7.39}, "other_conductivities_W_per_m_K": {"at 200 K": {"pure": 28.4, "with_defects": 10.1}, "at 400 K": {"pure": 12.2, "with_defects": 5.8}, "at 600 K": {"pure": 7.27, "with_defects": 4.0}, "with boundaries that limit free paths to 20 nm, at 300 K": {"pure": 2.95, "with_defects": 2.28}, "with boundaries that limit free paths to 100 nm, at 300 K": {"pure": 6.41, "with_defects": 3.98}, "with boundaries that limit free paths to 1000 nm, at 300 K": {"pure": 12.5, "with_defects": 5.81}}, "below_which_half_of_the_heat_is_carried_by_relaxation_times_at_300_K": {"frequency_THz": {"pure": 1.0}, "free_path_nm": {"pure": 390}}, "mean_scattering_rates_of_phonons_at_300_K_per_ns": {"0.5 THz": {"by_the_defects": 1.7, "by_their_mass_alone": 0.00032, "by_their_bonds_alone": 1.7, "in_the_pure_crystal": 3.7}, "1 THz": {"by_the_defects": 210, "by_their_mass_alone": 0.0095, "by_their_bonds_alone": 200, "in_the_pure_crystal": 6.9}, "1.5 THz": {"by_the_defects": 61, "by_their_mass_alone": 0.17, "by_their_bonds_alone": 61, "in_the_pure_crystal": 51}, "2 THz": {"by_the_defects": 36, "by_their_mass_alone": 0.28, "by_their_bonds_alone": 36, "in_the_pure_crystal": 69}}}, "lowest_resonance": {"frequency_THz": 1.0}, "the_guest's_neighbours": [{"to": "4 Te", "distance_Å": 2.85, "stretching_constant_eV_per_Å2": 3.6}], "Zn's_neighbours_in_the_pure_crystal": [{"to": "4 Te", "distance_Å": 2.66, "stretching_constant_eV_per_Å2": 3.4}], "principal_stiffnesses_against_moving_that_atom_alone_eV_per_Å2": {"Ge": [6.2, 6.2, 6.2], "Zn in the pure crystal": [5.2, 5.2, 5.2]}}, "PBEsol": {"mean_conductivity_at_300_K_W_per_m_K": {"pure": 21.6, "1e17 per cm³": 21.1, "1e18 per cm³": 18.4, "1e19 per cm³": 12.7, "1e20 per cm³": 7.37, "1e21 per cm³": 3.33}, "defects_per_cm3_that_lower_it_by": {"a tenth": 5.4e+17, "half": 2.2e+19}, "with_1e20_defects_per_cm3": {"fall_at_300_K_percent": 66, "added_thermal_resistivity_at_300_K_m_K_per_kW": 89, "conductivity_at_300_K_with_part_of_the_scattering_W_per_m_K": {"the change of mass alone": 21.6, "the change of the bonds alone": 7.38}, "other_conductivities_W_per_m_K": {"at 200 K": {"pure": 36.4, "with_defects": 10.2}, "at 400 K": {"pure": 14.7, "with_defects": 5.8}, "at 600 K": {"pure": 8.43, "with_defects": 4.03}, "with boundaries that limit free paths to 20 nm, at 300 K": {"pure": 2.9, "with_defects": 2.24}, "with boundaries that limit free paths to 100 nm, at 300 K": {"pure": 6.35, "with_defects": 3.86}, "with boundaries that limit free paths to 1000 nm, at 300 K": {"pure": 13.5, "with_defects": 5.59}}, "below_which_half_of_the_heat_is_carried_by_relaxation_times_at_300_K": {"frequency_THz": {"pure": 0.91}, "free_path_nm": {"pure": 560}}, "mean_scattering_rates_of_phonons_at_300_K_per_ns": {"0.5 THz": {"by_the_defects": 2.0, "by_their_mass_alone": 0.00034, "by_their_bonds_alone": 1.9, "in_the_pure_crystal": 3.5}, "1 THz": {"by_the_defects": 150, "by_their_mass_alone": 0.011, "by_their_bonds_alone": 160, "in_the_pure_crystal": 6.1}, "1.5 THz": {"by_the_defects": 52, "by_their_mass_alone": 0.21, "by_their_bonds_alone": 52, "in_the_pure_crystal": 62}, "2 THz": {"by_the_defects": 38, "by_their_mass_alone": 0.23, "by_their_bonds_alone": 38, "in_the_pure_crystal": 83}}}, "lowest_resonance": {"frequency_THz": 0.92}, "the_guest's_neighbours": [{"to": "4 Te", "distance_Å": 2.83, "stretching_constant_eV_per_Å2": 3.8}], "Zn's_neighbours_in_the_pure_crystal": [{"to": "4 Te", "distance_Å": 2.63, "stretching_constant_eV_per_Å2": 3.7}], "principal_stiffnesses_against_moving_that_atom_alone_eV_per_Å2": {"Ge": [6.3, 6.3, 6.3], "Zn in the pure crystal": [5.5, 5.5, 5.5]}}}, "agreement": "At 300 K, 1e20 of these defects per cm³ lower the mean conductivity by 59% in r²SCAN, 58% in HSE06 and 66% in PBEsol. So the methods agree closely on the added resistivity, whose largest value is 1.14 times the smallest. Beside that of the Zn that it replaces, the guest's mean stiffness is 17% higher in r²SCAN, 20% higher in HSE06 and 15% higher in PBEsol. In every method the change of the bonds alone scatters more than that of mass. The lowest resonance is at 0.98 THz in r²SCAN, 1.0 THz in HSE06 and 0.92 THz in PBEsol.", "structure": {"host": {"cell_in_Å": {"r²SCAN": {"a": 6.114}, "HSE06": {"a": 6.138}, "PBEsol": {"a": 6.071}}, "sites_in_r²SCAN": [["Zn", "4a", 0.0, 0.0, 0.0], ["Te", "4c", 0.25, 0.25, 0.25]], "starting_structure": "a measured one from the Crystallography Open Database"}, "the_guest's_place_in_r²SCAN_as_fractions_of_the_cell": [0.0, 0.0, 0.0], "nearby_atoms_in_r²SCAN_in_Å_from_the_guest_with_x_along_a_and_y_in_the_plane_of_a_and_b": [["Ge", 0.0, 0.0, 0.0], ["Te", 1.65, 1.65, 1.65], ["Te", -1.65, -1.65, 1.65], ["Te", -1.65, 1.65, -1.65], ["Te", 1.65, -1.65, -1.65], ["Zn", 3.1, 3.1, 0.0], ["Zn", -3.1, -3.1, 0.0], ["Zn", -3.1, 0.0, -3.1], ["Zn", 0.0, 3.1, -3.1], ["Zn", 3.1, 0.0, 3.1], ["Zn", 0.0, -3.1, 3.1], ["Zn", 3.1, -3.1, 0.0], ["Zn", 0.0, -3.1, -3.1], ["Zn", 3.1, 0.0, -3.1], ["Zn", -3.1, 3.1, 0.0], ["Zn", -3.1, 0.0, 3.1], ["Zn", 0.0, 3.1, 3.1]]}, "notes": {"on all the methods": ["These values are for this defect alone, spread at random, with no clusters or precipitates. The higher concentrations may be far more than the crystal can dissolve.", "Spin–orbit coupling is left out.", "In r²SCAN, the added resistivity at 1e20 per cm³ changes by 1.1% without the finest mesh of wavevectors, by relaxation times, and by 0.75% if the second neighbours' own force constants come from the strain alone.", "In the small supercell, one k-point leaves a force of up to 0.14 eV/Å in r²SCAN on the structure that was relaxed with several. So the defect feels its periodic images strongly there, and the other methods' differences from r²SCAN are less sure.", "The pure crystal's own force constants and scattering rates were calculated once beforehand, in 942 core-hours, which the runs below leave out."], "on r²SCAN": ["Left free, it lost some of the symmetry of r²SCAN's structure in the small supercell, but gained under 1 meV by that. The single k-point lacks that symmetry too and is the likely cause, so it was relaxed again with the symmetry held, and that is the structure used."], "on PBEsol": ["Left free, it lost some of the symmetry of r²SCAN's structure in the small supercell, but gained only 1 meV by that. The single k-point lacks that symmetry too and is the likely cause, so it was relaxed again with the symmetry held, and that is the structure used."]}, "run_times": ["r²SCAN relaxation in VASP, 7 runs (64 to 216 atoms): 661 to 11,869 s each on 32 vCPUs (AMD EPYC, Intel Xeon).", "r²SCAN relaxation in VASP (64 atoms): 323 s on 16 vCPUs (AMD EPYC).", "r²SCAN force constants in VASP, 2 runs (64 atoms): 1,260 to 2,209 s each on 16 vCPUs (AMD EPYC, Intel Xeon).", "the change in the force constants, and the supercell's stability, 8 runs: 1 to 2 s each on 4 vCPUs (AMD EPYC).", "r²SCAN force constants in VASP, 2 runs (216 atoms): 9,580 to 10,835 s each on 32 vCPUs (AMD EPYC).", "the T-matrix, and the Boltzmann equation in phono3py, 3 runs: 294 to 445 s each on 16 vCPUs (AMD EPYC, Intel Xeon).", "the scattering's phase shifts, for any resonances, 3 runs: 90 to 104 s each on 16 vCPUs (AMD EPYC).", "HSE06 relaxation in VASP (64 atoms): 1,033 s on 32 vCPUs (Intel Xeon).", "HSE06 force constants in VASP, 2 runs (64 atoms): 1,976 to 2,524 s each on 32 vCPUs (AMD EPYC, Intel Xeon).", "PBEsol relaxation in VASP, 2 runs (64 atoms): 390 to 541 s each on 16 vCPUs (AMD EPYC).", "PBEsol force constants in VASP (64 atoms): 979 s on 16 vCPUs (AMD EPYC)."]}